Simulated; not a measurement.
{"formula": "RbMgPuCl6", "space_group": "P-31c", "property": "relaxed structure and formation energy", "method": {"name": "r²SCAN+U (U = 1 eV on Pu)", "program": "dft", "known_error": "On 18 oxides and halides of Np and Pu in our tests, each left out of the fit of its elements' energies, it missed measured formation enthalpies by 0.04 eV per atom on average, but, partly against estimated enthalpies, it put some halides 0.05 to 0.27 too low."}, "notes": ["A learned potential took the relaxation's first steps, and DFT finished it. No distortion of lower symmetry was looked for, except any that an order of spins or orbitals brings, so the crystal may be unstable against one.", "The values with spin–orbit coupling rest on a further run, with no atom moved and the spins started along c. All the others leave it out.", "The hull is built from a list of measured and predicted phases of these elements, in the same method. Most of those were relaxed by a learned potential and then loosely by DFT, which in a few left the potential's cell as it was.", "The energies of the metals with a U, and of O₂, F₂ and Cl₂, each have a shift that is fitted to measured formation enthalpies.", "The density takes Pu's mass number as 244.", "The formation energy is relative to bcc Rb, hcp Mg, Pu's fitted energy and Cl₂'s fitted energy.", "Our list of phases has no other structure of this formula, so none was compared.", "The moments on plutonium are the spins alone, without the orbital moment, which opposes the spin and is usually as large or larger. The real moments on plutonium, and their order, may be quite different, or they may vanish. With five 5f electrons plutonium's real moment is about 1 μB at most, and with six it is zero, so a larger spin here doesn't mean a larger real moment.", "Plutonium has no stable isotope, so this crystal is radioactive.", "The formation energy isn't corrected for spin–orbit coupling.", "In our tests on NpO₂ and PuO₂, the gap in r²SCAN+U was 0.9 to 1.4 eV too narrow (against the measured gaps in McCleskey et al., J. Appl. Phys. 113, 013515, 2013).", "With spin–orbit coupling a gap in r²SCAN+U is usually too narrow, so it needn't be nearer the real one than the gap without.", "r²SCAN+U can choose the wrong magnetic order, or give one to a crystal that really has none."], "caution": "Some of these results are doubtful; see the notes after them.", "values": {"formation_energy_eV_per_atom": -2.309, "energy_above_hull_meV_per_atom": 25, "band_gap_eV": 2.01, "gap_is_direct": true, "least_direct_gap_eV": 2.01, "density_g_per_cm3": 3.21, "volume_Å3_per_atom": 32.55, "magnetic_order": "ferromagnetic", "kind_of_order_is_decided_in_this_method": false, "net_moment_μB_per_formula_unit": 5.0, "band_gap_with_spin_orbit_eV": 1.87, "dimensions_of_bonding": 3, "is_polar": false, "nearest_neighbours_Å": {"Mg–Cl": 2.52, "Pu–Cl": 2.74, "Rb–Cl": 3.3}, "neighbours": {"Rb": "6 Cl at 3.30 Å [RbCl₆ octahedron, angles 84 to 96°]", "Mg": "6 Cl at 2.52 Å [MgCl₆ octahedron, angles 86 to 95°]", "Pu": "6 Cl at 2.74 Å [PuCl₆ octahedron, angles 78 to 95°]", "Cl": "1 Mg at 2.52 Å, 1 Pu at 2.74 Å and 1 Rb at 3.30 Å"}, "shortest_distances_of_other_pairs_Å": {"Mg–Pu": 3.98}, "lowest_mixture_of_other_formulas": [{"formula": "Rb2PuCl5", "space_group": "Pnma", "share_of_atoms": 0.444, "formation_energy_eV_per_atom": -2.41, "structure_is_from": "the Materials Project"}, {"formula": "MgCl2", "space_group": "R-3m", "share_of_atoms": 0.333, "formation_energy_eV_per_atom": -2.148, "structure_is_from": "the Materials Project"}, {"formula": "PuCl3", "space_group": "P6_3/m", "share_of_atoms": 0.222, "formation_energy_eV_per_atom": -2.461, "structure_is_from": "the Materials Project"}], "energy_above_that_mixture_meV_per_atom": 25}, "structure": {"cell": {"a": 6.885, "c": 14.269}, "sites": [["Rb", "2b", 0, 0, 0], ["Mg", "2c", "1/3", "2/3", 0.25], ["Pu", "2d", "2/3", "1/3", 0.25], ["Cl", "12i", 0.0239, 0.3816, 0.1473]], "relaxed_in": "r²SCAN+U (U = 1 eV on Pu)", "before_relaxation": {"source": "a calculated one from the Alexandria database", "space_group": "P-31c", "cell": {"a": 6.947, "c": 14.35}, "sites": [["Rb", "2b", 0, 0, 0], ["Mg", "2c", "1/3", "2/3", 0.25], ["Pu", "2d", "2/3", "1/3", 0.25], ["Cl", "12i", 0.0212, 0.3841, 0.1478]]}}, "notes_on_the_results": {"notes": ["The lowest orders that were compared lie within 1 meV per magnetic atom of each other, so in this method the crystal would order only below about 10 K, if at all, unless other pairs of spins couple more strongly.", "Through its 6 Cl, Mg shares edges with 3 Pu. Through its 6 Cl, Pu shares edges with 3 Mg. That count leaves out Rb.", "The magnetic order is undecided, since the lowest states are too close to rank with confidence.", "An order of the f orbitals shifts atoms by up to 0.02 Å, which is averaged out in the structure that is given.", "Occupations of the f shells' natural orbitals, out of 1 for each spin, with U = 1 eV on Pu: Pu, majority 1.00, 0.99 × 4, 0.07, 0.06 and minority 0.05, 0.04, 0.03, 0.02, 0.01 × 2, 0.00. These 5f orbitals are found without spin–orbit coupling, which would mix them, so the real states are combinations of them.", "The electrons with a U may settle in several states, and this is the lowest that a search found in this cell. The orbitals with a U have less symmetry than the starting structure, and the atoms were free to follow.", "The band gap is direct, at M. Both edges of the gap belong to the majority spin. The valence bands are as high at L, to within 0.01 eV."]}, "run_times": {"relaxation_and_ground_state": ["The learned potential PET-OMat, first guess at the structure, which DFT may not use (18 atoms): 9 s on 4 vCPUs (AMD EPYC).", "r²SCAN+U single point, 13 runs (18 atoms, spin-polarised): from 44 s (8 k-points, light settings) to 11 min (32 k-points) on 4 vCPUs (Intel Xeon), summing to 34 min.", "r²SCAN+U single point, 9 runs (spin-polarised): from 16 s (36 atoms, 9 k-points, light settings) to 3.7 min (18 atoms, 32 k-points) on 16 vCPUs, summing to 10 min.", "r²SCAN+U search for the lowest filling of the orbitals, 3 runs (18 atoms, 9 k-points, spin-polarised, light settings): 64 s to 8.7 min each on 4 vCPUs (Intel Xeon), summing to 17 min.", "r²SCAN+U single point, with its SCF unconverged (18 atoms, 32 k-points, spin-polarised): 12 min on 4 vCPUs (Intel Xeon).", "r²SCAN+U relaxation, 5 runs (18 atoms, spin-polarised): from 1.9 min (75 k-points, 2 steps) to 6.8 min (16 k-points, 10 steps) on 16 vCPUs, summing to 20 min.", "r²SCAN+U single point with band energies, 3 runs (18 atoms, spin-polarised): from 32 s (12 k-points, bands at 11 k-points) to 1.9 min (75 k-points, bands at 57 k-points) on 16 vCPUs (Intel Xeon), summing to 4.1 min.", "r²SCAN+U+SOC single point with band energies, 2 runs (18 atoms, 12 k-points): 7.0 min (bands at 11 k-points) and 52 min (with a search for the band edges over many further k-points) on 16 vCPUs (Intel Xeon).", "Together these used 29 vCPU-hours."]}}